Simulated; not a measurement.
{"formula": "Ti8CrSb2", "space_group": "Immm", "property": "altermagnetism and spin splitting", "method": {"name": "r²SCAN", "program": "dft", "known_error": "Its classing of a given order agreed with a second analysis for all 137 antiferromagnets in our tests, so it is as sure as the calculated order and structure."}, "notes": ["The values leave out spin–orbit coupling.", "The remaining notes are on the crystal's structure and ground state.", "r²SCAN puts the magnetic metals Cr, Fe and Co too low in energy beside many of their compounds, so one that has been made can seem unstable, most of all where that element is among its competing phases.", "r²SCAN can give a metal moments that are too large, or that the real one lacks, and can choose the wrong order."], "values": {"is_altermagnet": false, "largest_spin_moment_within_a_sphere_μB": 0.83}, "structure": {"cell": {"a": 4.695, "b": 6.166, "c": 13.2}, "sites": [["Ti", "4g", 0, 0.2526, 0], ["Ti", "4i", 0, 0, 0.1701], ["Ti", "8l", 0, 0.239, 0.3712], ["Cr", "2b", 0, 0.5, 0.5], ["Sb", "4j", 0.5, 0, 0.3131]], "relaxed_in": "r²SCAN", "starting_structure": "a calculated one from the Alexandria database"}, "ground_state": {"method": "r²SCAN", "program": "dft", "energy_above_hull_meV_per_atom": 85, "magnetic_order": "antiferromagnetic"}, "notes_on_the_results": {"notes": ["In the calculated order, spins are opposed in all of the Cr–Ti2 pairs at 3.25 Å and in all of the Ti2–Ti2 pairs at 4.41 Å. An element's sites are numbered as they come in the structure. The real crystal's pattern can be another.", "It isn't an altermagnet, since a translation takes one spin's atoms to the other's, which makes the two spins' bands the same at every k-point. None of the orders that were searched is one."]}}